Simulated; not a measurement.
{"formula": "TiWCr2", "space_group": "Fm-3m", "property": "relaxed structure and formation energy", "method": {"name": "r²SCAN", "program": "dft", "known_error": "On magnetic metals in our tests, it missed measured formation enthalpies by 0.08 eV per atom and volumes by 2% on average. Its competing phases and elements may have used any of our builds. Put on one zero, their energies agreed within 0.13 meV per atom in nine of ten, but about one magnetic run in fifty ended in another state."}, "notes": ["A learned potential took the relaxation's first steps, and DFT finished it. No distortion of lower symmetry was looked for, except any that an order of spins or orbitals brings, so the crystal may be unstable against one.", "The values with spin–orbit coupling rest on a further run, with no atom moved and the spins started along c. All the others leave it out.", "The hull is built from a list of measured and predicted phases of these elements, in the same method. Most of those were relaxed by a learned potential and then loosely by DFT, which in a few left the potential's cell as it was.", "In our tests the cohesive energies of 22 transition metals missed by 0.4 eV per atom on average, and a compound carries its elements' errors in proportion.", "The states at the Fermi level are averaged over about 0.1 eV.", "The formation energy is relative to ω-Ti (lower in r²SCAN than its usual form), bcc W and antiferromagnetic bcc Cr.", "Our list of phases has no other structure of this formula, so none was compared.", "r²SCAN puts the magnetic metals Cr, Fe and Co too low in energy beside many of their compounds, so one that has been made can seem unstable, most of all where that element is among its competing phases. In our tests, the formation energies of CoSb, Co₂P, Zr₂Co, HfCo₂, FeGe, FeSi and Cr₃Si lay about 0.1 to 0.2 eV per atom above measured ones, but those of Pt's alloys with Cr or Fe (CrPt₃, FePt, FePt₃ and Fe₃Pt) lay about as far below.", "r²SCAN can give a metal moments that are too large, or that the real one lacks, and can choose the wrong order."], "values": {"formation_energy_eV_per_atom": 0.099, "energy_above_hull_meV_per_atom": 125, "cohesive_energy_eV_per_atom": 4.81, "band_gap_eV": 0.0, "states_at_fermi_level_per_eV_per_atom": 0.87, "unenhanced_sommerfeld_coefficient_mJ_per_K2_per_mol_of_atoms": 2.04, "density_g_per_cm3": 10.03, "volume_Å3_per_atom": 13.89, "magnetic_order": "ferromagnetic", "kind_of_order_is_decided_in_this_method": true, "net_moment_μB_per_formula_unit": 1.75, "formation_energy_with_spin_orbit_eV_per_atom": 0.105, "band_gap_with_spin_orbit_eV": 0.0, "states_at_fermi_level_with_spin_orbit_per_eV_per_atom": 0.86, "dimensions_of_bonding": 3, "is_polar": false, "nearest_neighbours_Å": {"Ti–Cr": 2.62, "W–Cr": 2.62}, "neighbours": {"Ti": "8 Cr at 2.62 Å and 6 W at 3.03 Å", "W": "8 Cr at 2.62 Å and 6 Ti at 3.03 Å", "Cr": "4 Ti at 2.62 Å, 4 W at 2.62 Å and 6 Cr at 3.03 Å"}, "lowest_mixture_of_other_formulas": [{"formula": "Cr", "share_of_atoms": 0.5}, {"formula": "TiW4", "space_group": "R-3m", "share_of_atoms": 0.312, "formation_energy_eV_per_atom": -0.085, "structure_is_from": "our own calculations"}, {"formula": "Ti", "share_of_atoms": 0.188}], "energy_above_that_mixture_meV_per_atom": 125}, "structure": {"cell": {"a": 6.058}, "sites": [["Ti", "4a", 0, 0, 0], ["W", "4b", 0.5, 0.5, 0.5], ["Cr", "8c", 0.25, 0.25, 0.25]], "relaxed_in": "r²SCAN", "before_relaxation": {"source": "a calculated one from the Alexandria database", "space_group": "Fm-3m", "cell": {"a": 6.04}, "sites": [["Ti", "4a", 0, 0, 0], ["W", "4b", 0.5, 0.5, 0.5], ["Cr", "8c", 0.25, 0.25, 0.25]]}}, "notes_on_the_results": {"notes": ["The relaxed crystal is itself among the listed phases, one built by analogy with a form of TiWMn₂."]}, "run_times": {"relaxation_and_ground_state": ["The learned potential PET-OMat, first guess at the structure, which DFT may not use (4 atoms): 8 s on 4 vCPUs (Intel Xeon).", "r²SCAN single point, 2 runs (4 atoms, spin-polarised): 7 s (6×6×6 k-mesh) and 7 s (8×8×8 k-mesh, light settings) on 4 vCPUs (AMD EPYC).", "r²SCAN relaxation (4 atoms, 9×9×9 k-mesh, spin-polarised, 5 steps): 13 s on 4 vCPUs (Intel Xeon).", "r²SCAN relaxation, 3 runs (spin-polarised): from 5 s (4 atoms, 16×16×16 k-mesh, 5 steps) to 21 s (16 atoms, 180 k-points, 6 steps) on 16 vCPUs (AMD EPYC), summing to 38 s.", "r²SCAN single point, 14 runs (light settings): from 4 s (4 atoms, 8×8×8 k-mesh) to 21 s (16 atoms, 128 k-points, spin-polarised) on 4 vCPUs, summing to 2.2 min.", "r²SCAN single point, 2 runs (spin-polarised): 22 s (8 atoms, 2,048 k-points) and 44 s (16 atoms, 1,024 k-points) on 16 vCPUs (AMD EPYC).", "r²SCAN single point with band energies (4 atoms, 16×16×16 k-mesh, bands at 132 k-points, spin-polarised): 13 s on 4 vCPUs (AMD EPYC).", "r²SCAN single point with density of states (4 atoms, 14×14×14 k-mesh, spin-polarised): 10 s on 4 vCPUs (AMD EPYC).", "r²SCAN+SOC single point with density of states (4 atoms, 14×14×14 k-mesh): 22 s on 16 vCPUs (AMD EPYC).", "Together these used 46 vCPU-minutes."]}}